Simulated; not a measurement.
{"formula": "Na3In3SnS8", "space_group": "R-3m", "property": "band gap", "method": {"name": "HSE06, without phonons or spin–orbit coupling, but for the values that name the coupling", "program": "dft", "known_error": "In our tests on 150 semiconductors to which it gave 1 to 4 eV, HSE06 missed the measured gap by 0.3 eV on average, and was up to about 1 eV too narrow in ionic ones."}, "notes": ["HSE06's band edges were sought on its k-mesh, at points where the ground state's bands lie at or near their edges, and where its own levels pointed to a narrower gap. So a place that symmetry doesn't fix is usually taken from those bands, and is only rough.", "The change that spin–orbit coupling makes to the gap is from HSE06 made self-consistent with it.", "Coordinates of k are in the reciprocal axes of the conventional cell."], "structure": {"cell": {"a": 7.568, "c": 20.202}, "sites": [["Na", "9d", 0.5, 0, 0.5], ["In", "9e", 0.5, 0, 0], ["Sn", "3a", 0, 0, 0], ["S", "6c", 0, 0, 0.261], ["S", "18h", 0.1627, 0.8373, 0.0719]], "relaxed_in": "r²SCAN", "starting_structure": "a calculated one from the Alexandria database"}, "values": {"band_gap_eV": 2.47, "gap_type": "indirect", "valence_top_at": "near k = (0.29, 0, 1)", "conduction_bottom_at": "Γ", "least_direct_gap_eV": 2.62, "least_direct_gap_at": "Γ", "band_gap_with_spin_orbit_eV": 2.48, "least_direct_gap_with_spin_orbit_eV": 2.6}, "ground_state": {"method": "r²SCAN", "program": "dft", "energy_above_hull_meV_per_atom": 0, "band_gap_eV": 1.93, "band_gap_with_spin_orbit_eV": 1.93, "magnetic_order": "none"}, "run_times": {"this_property": ["HSE06 single point with band energies, 2 runs (15 atoms): 19 s (16 k-points, bands at 1 k-point) and 27 s (3×3×3 k-mesh, bands at 4 k-points) on 16 vCPUs (Intel Xeon).", "HSE06+SOC single point with band energies (15 atoms, 16 k-points, bands at 1 k-point): 62 s on 16 vCPUs (Intel Xeon).", "Together these used 29 vCPU-minutes."]}}